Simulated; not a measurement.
{"formula": "Ba4Pt", "space_group": "Cmce", "property": "one free layer's structure and bands, and the energy to peel it off the crystal", "method": {"name": "r²SCAN+rVV10", "program": "dft", "known_error": "Layers with moments or a Hubbard U are all but untested against measurement, and in our tests of r²SCAN+rVV10 on others its exfoliation energies lay within the wide scatter of measurements for three crystals and 35% under the one measurement for a fourth, and of gapless layers only graphene has been compared, whose work function it put 0.3 eV too low."}, "notes": ["The layer's values leave out spin–orbit coupling.", "The free layer keeps the order of spins that it has within the crystal, and no other was tried.", "r²SCAN can give a metal moments that the real one lacks, so the layer's may be false, and so may the bands that it has with them.", "The layer was relaxed with about 14 Å of vacuum between its images, keeping its symmetry, and wasn't tested for distortions or unstable vibrations. Its cell is converged to about 0.3% by its stress, with any steps made between relaxations in fixed cells.", "The space group and the ground state are the bulk crystal's, as are the sizes of the errors in the later notes, though their warnings about the method hold for the layer too.", "The remaining notes are on the crystal's structure and ground state.", "r²SCAN+rVV10 can give a metal moments that are too large, or that the real one lacks, and can choose the wrong order."], "caution": "Some of these results are doubtful; see the notes after them.", "values": {"exfoliation_energy_meV_per_Å2": 42.7, "exfoliation_energy_meV_per_atom": 284, "layer_band_gap_eV": 0.0, "layer_states_at_fermi_level_per_eV_per_atom": 0.82, "layer_work_function_eV": 2.46, "layer_magnetic_order": "ferromagnetic", "layer_net_moment_μB_per_formula_unit": 0.36, "layer_thickness_between_outermost_nuclei_Å": 4.97, "layer_strain_when_freed_percent": {"least": -0.4, "greatest": 2.0}, "layer_spacing_in_the_crystal_Å": 7.9, "shortest_contact_between_layers_Å": 4.61}, "structure": {"free_layer": {"layer_group_in_its_standard_setting": "pman", "cell": {"a": 7.429, "b": 9.097, "gamma": 90.0}, "columns": ["element", "x", "y", "height_Å"], "atoms": [["Ba", 0.7293, 0.5, -2.487], ["Ba", 0.7707, 0.0, -2.487], ["Ba", 0.25, 0.25, -1.195], ["Ba", 0.25, 0.75, -1.195], ["Ba", 0.75, 0.25, 1.195], ["Ba", 0.75, 0.75, 1.195], ["Ba", 0.2293, 0.0, 2.487], ["Ba", 0.2707, 0.5, 2.487], ["Pt", 0.0, 0.0, 0.0], ["Pt", 0.5, 0.5, 0.0]], "relaxed_in": "r²SCAN+rVV10"}, "bulk_crystal": {"cell": {"a": 8.918, "b": 15.802, "c": 7.457}, "sites": [["Ba", "8e", 0.25, 0.0771, 0.25], ["Ba", "8f", 0, 0.1643, 0.7805], ["Pt", "4a", 0, 0, 0]], "relaxed_in": "r²SCAN+rVV10", "starting_structure": "a calculated one from the Alexandria database"}}, "ground_state": {"method": "r²SCAN+rVV10", "program": "dft", "energy_above_hull_meV_per_atom": 0, "magnetic_order": "ferromagnetic", "kind_of_order_is_decided_in_this_method": false}, "notes_on_the_results": {"notes": ["Those differ slightly, which adds to the error of any difference between the runs, and can by itself fail a check.", "The shortest contact between the crystal's layers is Ba–Ba, which may be partly a chemical bond, unlike those in the van der Waals crystals of our tests.", "The remaining notes are on the crystal's structure and ground state.", "The magnetic order is undecided, since no order with opposed spins was tried."]}, "run_times": {"this_property": ["r²SCAN+rVV10 single point, 7 runs (10 atoms, 504 k-points, spin-polarised): 2.2 to 4.2 min each on 16 vCPUs (AMD EPYC), summing to 21 min.", "r²SCAN+rVV10 single point, 2 runs (10 atoms, spin-polarised, cell with vacuum): 2.7 min (48 k-points) and 3.6 min (56 k-points) on 16 vCPUs (AMD EPYC).", "r²SCAN+rVV10 relaxation in a fixed cell, 4 runs (10 atoms, 56 k-points, spin-polarised, cell with vacuum): from 5.3 min (3 steps) to 8.9 min (6 steps) on 16 vCPUs (AMD EPYC), summing to 27 min.", "r²SCAN+rVV10 single point with band energies (10 atoms, 48 k-points, bands at 72 k-points, spin-polarised, cell with vacuum): 3.2 min on 16 vCPUs (AMD EPYC).", "Together these used 15 vCPU-hours."]}}